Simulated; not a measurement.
{"guest": "P", "face": "tetragonal MoSi₂(110)", "about": "P in place of Si, from the face inwards. That bears on whether it gathers at the face of a growing film of MoSi2, or is buried in it. The face was cut from the crystal with a = 3.22, c = 7.87 Å, with Mo and Si outermost.", "method": "Plane-wave PAW DFT in VASP 6.6.1, with its usual datasets at 450 eV. rev-vdW-DF2 made the structures, from the proposals of the learned potential PET-MAD. RPBE, BEEF-vdW and r²SCAN+rVV10 are single points on those, with all lengths scaled to each one's own lattice. The face is an ideal one, in a small cell with no other defect, and energies are electronic unless they say otherwise. The slab is Mo18Si36, 11.4 Å thick with its lowest 18 atoms held, in a cell of 0.54 nm² by 24.9 Å. Its k-mesh is 3×3 for structures and 5×5 for energies, which are extrapolated from a Gaussian smearing of 0.2 eV, and have a dipole correction. The slab's runs have no spin, and each state was tested for a magnet from one start in rev-vdW-DF2. Against rev-vdW-DF2's, lengths are +0.5% in RPBE, +0.0% in BEEF-vdW, -0.5% in r²SCAN+rVV10. The guest is counted from PH3 less 3/2 H2, in the gas, and the atom that it replaces from solid Si, which needn't be in equilibrium with this compound.", "search": "One Si atom was replaced in each of 3 of its planes. At each site, PET-MAD relaxed 32 starts up to 1.5 Å off the site, and DFT the lowest one or two that stayed within 2.4 Å of it and left the other atoms on theirs. Any structure in which whole planes of the film had slid was set aside, even if lower, since these values are for the unfaulted film. The guest may be lower between the atoms, on top of the face, or where a neighbour has filled the site, none of which is sought here, and nor is any barrier.", "known_errors": ["Our check against measurements, mostly quoted ones, had only lone atoms in pure metals, with no halogen and only two on a lattice site. It added the interstitials' zero-point energies. For the deepest H's energy against the enthalpy of solution in the bulk, in 14 cases (H), rev-vdW-DF2 was off by a mean 0.11 eV (24% of their mean size), and by 21% in the changes between them, which met our mark. The first figure is 42% in RPBE, 52% in BEEF-vdW and 23% in r²SCAN+rVV10. For the face's state against the deepest, beside the enthalpy of segregation, in 15 cases (C, S, Si and H), rev-vdW-DF2 was off by a mean 0.29 eV (23% of their mean size), and by 56% in the changes between them, which missed our mark. The first figure is 25% in RPBE, 25% in BEEF-vdW and 30% in r²SCAN+rVV10. Those on a lattice site were off by 0.70 eV (50%) and 0.75 eV (79%), against measurements that we had marked beforehand as weak.", "In random samples, the differences between a case's states and tops moved by a mean 0.01 eV (1% of their mean size) and at most 0.10 eV, in 174 cases, with two more k-points each way in rev-vdW-DF2. Lone atoms' formation energies then moved by a mean 0.01 eV (1% of their mean size) and at most 0.14 eV, in 171 cases. The Bader charges' grid wasn't tested.", "Our DFT code, a second code with its own datasets, differed on the energies between states and tops by a mean 0.02 eV (1% of their mean size) and at most 0.14 eV, in 122 cases, and in r²SCAN+rVV10 by a mean 0.02 eV (1% of their mean size) and at most 0.15 eV, in 122 cases. It didn't repeat the formation energies.", "On lattice sites, a larger slab moved those differences in rev-vdW-DF2 by a mean 0.11 eV (13% of their mean size) and at most 0.53 eV, in 18 cases, and the formation energies by a mean 0.09 eV (5% of their mean size) and at most 0.59 eV, in 20 cases.", "Between the atoms, a larger slab moved those differences in rev-vdW-DF2 by a mean 0.08 eV (4% of their mean size) and at most 0.37 eV, in 9 cases, and the formation energies by a mean 0.05 eV (4% of their mean size) and at most 0.20 eV, in 9 cases.", "With three times the starts, on the same potential, 1 of 119 states and 1 of 15 tops were new or over 0.05 eV lower."], "sites": [{"site_under_the_outermost_atoms_Å": 0.0, "the_guest_lies": "in the site", "formation_energy_eV": {"rev-vdW-DF2": -0.47, "RPBE": 0.02, "BEEF-vdW": -0.28, "r²SCAN+rVV10": -0.23, "range": "0.49 eV, 196% of their mean size", "signs": "too near zero to tell"}, "energy_over_that_at_4.5_Å_eV": {"rev-vdW-DF2": -0.24, "RPBE": -0.31, "BEEF-vdW": -0.3, "r²SCAN+rVV10": -0.27, "range": "0.07 eV, 25% of their mean size", "signs": "agree"}, "in_rev-vdW-DF2": {"move_off_the_site_Å": 0.06, "height_over_the_clean_face's_outermost_atoms_Å": -0.02, "nearest_neighbours_Å": {"Mo": [2.52, 2.52, 2.57, 2.65], "Si": [2.59, 2.66, 2.75, 2.75]}, "bader_charge_e": -0.64, "largest_move_of_a_film_atom_Å": 0.1, "it_and_its_neighbours_Å": "P 0.00 0.00 -0.02; Mo -1.32 -2.14 -0.12; Mo 2.52 0.07 -0.12; Mo 0.60 -1.04 -2.30; Si 1.29 -2.24 -0.03; Mo -1.32 2.29 -0.11; Si -0.71 1.22 -2.27; Si -2.74 0.10 0.03; Si 1.29 2.43 0.03"}}, {"site_under_the_outermost_atoms_Å": 2.3, "the_guest_lies": "in the site", "formation_energy_eV": {"rev-vdW-DF2": -0.33, "RPBE": 0.23, "BEEF-vdW": -0.08, "r²SCAN+rVV10": -0.08, "range": "0.56 eV, 311% of their mean size", "signs": "differ"}, "energy_over_that_at_4.5_Å_eV": {"rev-vdW-DF2": -0.11, "RPBE": -0.1, "BEEF-vdW": -0.1, "r²SCAN+rVV10": -0.11, "range": "0.01 eV, 10% of their mean size", "signs": "agree"}, "in_rev-vdW-DF2": {"move_off_the_site_Å": 0.03, "height_over_the_clean_face's_outermost_atoms_Å": -2.26, "nearest_neighbours_Å": {"Mo": [2.43, 2.57, 2.57, 2.59, 2.64], "Si": [2.61, 2.68, 2.68, 2.69, 2.71]}, "bader_charge_e": -0.67, "largest_move_of_a_film_atom_Å": 0.07, "it_and_its_neighbours_Å": "P 0.00 0.00 -2.26; Mo 0.62 -1.07 -0.17; Mo -1.33 -2.20 -2.31; Mo 2.57 0.05 -2.31; Mo 0.62 -1.08 -4.54; Si 1.30 -2.26 -2.26; Mo -1.32 2.29 -2.31; Si 1.29 2.35 -2.25; Si -2.68 0.05 -2.25; Si -0.69 1.19 -4.57; Si -0.71 1.23 0.05"}}, {"site_under_the_outermost_atoms_Å": 4.5, "the_guest_lies": "in the site", "formation_energy_eV": {"rev-vdW-DF2": -0.22, "RPBE": 0.33, "BEEF-vdW": 0.02, "r²SCAN+rVV10": 0.03, "range": "0.55 eV, 367% of their mean size", "signs": "differ"}, "in_rev-vdW-DF2": {"move_off_the_site_Å": 0.04, "height_over_the_clean_face's_outermost_atoms_Å": -4.55, "nearest_neighbours_Å": {"Mo": [2.53, 2.57, 2.57, 2.58, 2.64], "Si": [2.62, 2.67, 2.67, 2.68, 2.7]}, "bader_charge_e": -0.67, "largest_move_of_a_film_atom_Å": 0.06, "it_and_its_neighbours_Å": "P 0.00 0.00 -4.55; Mo 0.62 -1.08 -2.35; Mo -1.32 -2.21 -4.57; Mo 2.57 0.04 -4.57; Mo 0.62 -1.08 -6.80; Si 1.31 -2.27 -4.54; Mo -1.32 2.28 -4.56; Si -2.67 0.04 -4.55; Si 1.30 2.33 -4.54; Si -0.69 1.19 -6.84; Si -0.69 1.20 -2.23"}}], "run_times": ["rev-vdW-DF2 single points on a crystal at several volumes in VASP, 2 runs (2 to 3 atoms): 395 to 444 s each on 16 vCPUs (AMD EPYC).", "RPBE single points on a crystal at several volumes in VASP, 2 runs (2 to 3 atoms): 23 to 72 s each on 16 vCPUs (AMD EPYC).", "BEEF-vdW single points on a crystal at several volumes in VASP, 2 runs (2 to 3 atoms): 395 to 454 s each on 16 vCPUs (AMD EPYC).", "r²SCAN+rVV10 single points on a crystal at several volumes in VASP, 2 runs (2 to 3 atoms): 367 to 568 s each on 16 vCPUs (AMD EPYC).", "a search with the learned potential PET-MAD, 4 runs (54 atoms): 45 to 50 s each on 16 vCPUs (AMD EPYC).", "rev-vdW-DF2 relaxation of a slab in VASP, with the learned potential PET-MAD choosing the steps, 5 runs (54 atoms): 353 to 606 s each on 16 vCPUs (AMD EPYC, Intel Xeon).", "rev-vdW-DF2 single point on a slab in VASP, with Bader's charges by critic2, 4 runs (54 atoms): 416 to 512 s each on 16 vCPUs (AMD EPYC).", "RPBE, BEEF-vdW and r²SCAN+rVV10 single points on a slab in VASP, 4 runs (54 atoms): 1,524 to 2,505 s each on 16 vCPUs (AMD EPYC, Intel Xeon).", "rev-vdW-DF2 test for spin in VASP, 4 runs (54 atoms): 1,259 to 5,185 s each on 16 vCPUs (AMD EPYC, Intel Xeon).", "rev-vdW-DF2 relaxation of a molecule, and its single points in four functionals, in VASP, 2 runs (2 to 4 atoms): 132 to 197 s each on 16 vCPUs (AMD EPYC)."]}